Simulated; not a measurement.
{"film": "amorphous La₂Si₂O₇", "guest": "W", "charge": "+3", "method": "Plane-wave PAW DFT in our DFT code, at Γ, in fixed periodic cells with one added atom of the guest. Many starts were proposed by a learned potential, and r²SCAN found every structure here, with a cutoff of 330 eV, coarse grids and a held total spin. Energies are single points at those structures, with a free spin and the program's search for lower electronic states, in r²SCAN, r²SCAN+rVV10 and PBEsol at 570 eV, and in HSE06 and DD-PBE0 at 510 eV. (The cutoffs are smooth, and the program's warnings quote their upper ends, 10% higher.) Another method may prefer another site, spin or path than r²SCAN's. DD-PBE0 is PBE0 with 1/ε∞ of exact exchange, here 0.31. A full shell with a wide gap was tested for a magnetic state only in r²SCAN. There is no spin–orbit coupling, and no thermal or zero-point term. A cell's highest filled and lowest empty Kohn–Sham levels are given where they lie at the guest, shifted for its images, which can put them outside the gap.", "cells": "The film is modelled by 6 periodic cells, with no surface, which were chosen from 8 for a low energy, a wide gap and few dangling bonds. First the learned potential PET-MAD-S 1.6 quenched them from the melt at a median rate of about 70 K/ps, with springs to keep hot anions from pairing. r²SCAN, in an earlier build of our DFT code, then aged each by keeping whichever of over 100 local disturbances lowered it, and r²SCAN+rVV10 relaxed it to zero stress. This record uses 2 of them.", "check_against_measurements": "This film and charge haven't been checked. In the method's main check, which it missed, singly charged ions' barriers in SiO₂ and As₂Se₃ were about a quarter too low. Six looser comparisons were from 56% too low to 31% too high, and four disputed or doubtful measurements were missed by factors of 2 to 9.", "known_errors": "Cells' barriers scatter by a median 21% of their mean. A missed chain leaves a barrier too high, and a missed site too low. Searched twice as hard from another seed, 11 barriers under 2.8 eV moved by a mean of 7% (37% at worst). Higher ones are usually too high: 11 moved by a mean of 12% (39% at worst), mostly downwards. The RPA, at r²SCAN's structures, differed from 113 full shells' barriers by a mean of 4%, and VASP's r²SCAN from 14 barriers by 1%. In cells four times as large, 9 barriers at charge +1 moved by a mean of 1.4%, and 3 other saddles weren't found again. Real films have rarer and deeper traps, and other defects, than a few small cells do.", "film_alone": {"atoms_in_a_cell": {"La": 20, "O": 70, "Si": 20}, "density_g_per_cm3": 4.71, "r²SCAN_permittivity_at_Γ_as_a_median_of_three_cells": {"static": 13.55, "optical": 3.24}, "gap_at_Γ_eV": {"r²SCAN": 4.78, "r²SCAN+rVV10": 4.72, "PBEsol": 4.19, "HSE06": 6.01, "DD-PBE0": 7.32}}, "definitions": "A cell's barrier is the highest top on the lowest chain of hops found that takes the guest from its lowest site to a site at least 10 Å away, and counts from the lowest site. The search, in r²SCAN, pulled the guest from the low sites in many directions, ran elastic bands between some of them, converged the saddles that mattered, and relaxed to both sides of each. The other methods were run only at the first site and r²SCAN's one or two highest tops, so they can miss their own highest. It's that atom's own barrier, with no field and no other defect. The charge is the whole cell's, and the barrier has no correction for its images. The film's strain energy is that of its atoms as they stand, with the guest taken away, over the untouched film. Its lasting change compares the last site with the first, each emptied and relaxed. Two of the film's atoms count as bonded up to 0.33 Å over their covalent radii's sum, unless both are Si, Ge, B or P and they share two or more N, O or C neighbours. A bond is listed as broken or made only if their distance also changes by over 0.5 Å, and a metal's contacts with metals, Si or Ge aren't listed.", "this_charge's_mean_energy_over_the_stablest_at_mid-gap_eV": {"r²SCAN": 0.0, "HSE06": 0.1}, "mean_barrier_eV": {"r²SCAN": 5.07, "r²SCAN+rVV10": 5.09, "PBEsol": 4.46, "HSE06": 4.98, "DD-PBE0": 5.06}, "methods_spread_percent_of_r²SCAN's": 12, "methods_agree_on_the_cells'_order": true, "rates": {"about": "log₁₀ of the rate a second of such a move, from each method's mean barrier, with an assumed prefactor of 10¹³ a second, no field, and the film and the charge unchanged. An error of 0.2 eV is 1.5 powers of ten at 400 °C.", "100 °C": {"r²SCAN": -55.5, "r²SCAN+rVV10": -55.7, "PBEsol": -47.2, "HSE06": -54.3, "DD-PBE0": -55.3, "r²SCAN's_slowest_and_fastest_cells": [-56.8, -54.1]}, "400 °C": {"r²SCAN": -25.0, "r²SCAN+rVV10": -25.1, "PBEsol": -20.4, "HSE06": -24.3, "DD-PBE0": -24.9, "r²SCAN's_slowest_and_fastest_cells": [-25.7, -24.2]}}, "by_cell": {"cell 1": {"search": "1130 pulls (302 of them drawing together atoms of the film that had lost a bond) and 25 bands met 835 sites and 39 converged saddles, in 64,298 force calls, of which the last 4,063 gained little or nothing.", "barrier_eV": {"r²SCAN": 5.17, "r²SCAN+rVV10": 5.16, "PBEsol": 4.44, "HSE06": 5.17, "DD-PBE0": 5.27}, "r²SCAN": {"lowest_site": {"film's_bonds_changed": {"broken": {"La–O": 42, "Si–O": 2}, "made": {"La–O": 41, "Si–O": 2}}, "guest's_Bader_charge_e": 1.81, "cell's_moment_μB": 1.0, "guest's_Hirshfeld_moment_μB": 0.85, "highest_filled_level": {"over_the_film's_valence_edge_eV": 1.63, "share_on_the_guest": 0.7}, "lowest_empty_level": {"over_the_film's_valence_edge_eV": 3.36, "share_on_the_guest": 0.57}, "film's_strain_energy_eV": 6.84}, "highest_top": {"distance_from_the_lowest_site_Å": 8.7, "film's_bonds_changed_since_then": {"broken": {"La–O": 25}, "made": {"La–O": 24}}, "neighbours_Å": "O 1.93, O 1.97, O 2.11, O 2.17, O 2.25, O 2.36", "guest's_Bader_charge_e": 1.91, "cell's_moment_μB": 1.0, "guest's_Hirshfeld_moment_μB": 0.67, "highest_filled_level": {"over_the_film's_valence_edge_eV": 1.86, "share_on_the_guest": 0.56}, "lowest_empty_level": {"over_the_film's_valence_edge_eV": 3.08, "share_on_the_guest": 0.5}, "film's_strain_energy_eV": 8.77, "atoms_within_3.6_Å_of_the_guest_xyz": "O -0.55 -1.59 -0.95; O -1.83 0.50 -0.52; O 0.54 -0.65 1.94; O 0.49 1.87 -0.97; O 1.72 -1.46 0.05; O -0.20 1.70 1.63; Si 0.93 -2.32 -1.07; Si -0.42 0.46 2.65; La 2.71 0.61 1.31; O -1.94 -0.11 2.67; La 0.65 0.60 -3.22; Si -3.32 0.22 -1.14; O 1.47 -1.87 -2.58"}, "hops": [{"top_eV": 1.3, "neighbours_at_the_top_Å": "O 1.76, O 1.90, O 1.96", "next_site_eV": 0.0, "neighbours_there_Å": "O 1.77, O 2.00, O 2.04, O 2.06", "guest_moves_Å": 0.0, "film's_largest_move_Å": 2.8, "lesser_sites_passed": 2}, {"top_eV": 2.91, "top_is": "the highest point of a pull or a band, as no saddle converged", "neighbours_at_the_top_Å": "O 1.75, O 1.90, O 1.92, O 2.87, La 3.49", "next_site_eV": -0.03, "neighbours_there_Å": "O 1.77, O 2.02, O 2.05, O 2.05", "guest_moves_Å": 0.1, "film's_largest_move_Å": 0.9}, {"top_eV": 4.95, "neighbours_at_the_top_Å": "O 1.73, O 1.91, O 2.05, O 2.72, La 2.93", "next_site_eV": 1.04, "neighbours_there_Å": "O 1.80, O 2.07, O 2.09, O 2.11, O 2.30", "guest_moves_Å": 3.7, "film's_largest_move_Å": 3.2, "lesser_sites_passed": 3}, {"top_eV": 4.29, "neighbours_at_the_top_Å": "O 1.79, O 1.89, O 2.12, O 2.19, O 2.20, La 2.92, La 2.95", "next_site_eV": 2.23, "neighbours_there_Å": "O 1.87, O 1.95, O 1.99, O 2.09, O 2.16", "guest_moves_Å": 3.3, "film's_largest_move_Å": 3.2, "lesser_sites_passed": 1}, {"top_eV": 4.72, "neighbours_at_the_top_Å": "O 1.76, O 2.02, O 2.11, O 2.13, O 2.56, La 2.89", "next_site_eV": 3.04, "neighbours_there_Å": "O 1.88, O 1.91, O 1.92, O 2.15, O 2.38", "guest_moves_Å": 3.5, "film's_largest_move_Å": 3.2, "lesser_sites_passed": 8}, {"top_eV": 5.17, "neighbours_at_the_top_Å": "O 1.93, O 1.97, O 2.11, O 2.17, O 2.25, O 2.36", "next_site_eV": 3.59, "neighbours_there_Å": "O 2.06, O 2.07, O 2.09, O 2.19, O 2.21, O 2.27", "guest_moves_Å": 4.4, "film's_largest_move_Å": 2.2, "lesser_sites_passed": 12}], "film's_bonds_changed_at_the_end": {"broken": {"La–O": 36}, "made": {"La–O": 37}}, "lasting_change_in_the_film_eV": -0.28}}, "cell 2": {"search": "17 paths that a learned potential proposed, 581 pulls (59 of them drawing together atoms of the film that had lost a bond) and 33 bands met 476 sites and 80 converged saddles, in 36,741 force calls, of which the last 7,794 gained little or nothing. It had gone on from a lower site that was found after it first ended.", "barrier_eV": {"r²SCAN": 4.97, "r²SCAN+rVV10": 5.01, "PBEsol": 4.48, "HSE06": 4.78, "DD-PBE0": 4.85}, "r²SCAN": {"lowest_site": {"film's_bonds_changed": {"broken": {"La–O": 9, "Si–O": 1}, "made": {"La–O": 11, "Si–O": 1}}, "neighbours_Å": "O 1.79, O 1.98, O 2.08, O 2.13, O 2.20", "guest's_Bader_charge_e": 1.95, "cell's_moment_μB": 1.0, "guest's_Hirshfeld_moment_μB": 0.74, "highest_filled_level": {"over_the_film's_valence_edge_eV": 2.06, "share_on_the_guest": 0.52}, "lowest_empty_level": {"over_the_film's_valence_edge_eV": 3.48, "share_on_the_guest": 0.46}, "film's_strain_energy_eV": 7.82, "atoms_within_3.6_Å_of_the_guest_xyz": "O 0.70 -0.12 -1.64; O 0.17 -1.82 0.74; O -0.58 2.00 -0.18; O 0.70 0.59 1.93; O -1.86 0.09 1.17; La -2.73 0.95 -1.01; Si 2.22 1.07 2.24; O 3.09 0.97 0.89; La 2.60 1.72 -1.26; Si 0.97 -2.63 1.97; Si -2.89 -1.14 1.63; Si -1.34 3.29 0.51"}, "highest_top": {"distance_from_the_lowest_site_Å": 8.8, "film's_bonds_changed_since_then": {"broken": {"La–O": 22, "Si–O": 3}, "made": {"La–O": 22, "Si–O": 3}}, "neighbours_Å": "O 1.76, O 1.94, O 1.97, O 2.47, La 3.16", "guest's_Bader_charge_e": 1.72, "cell's_moment_μB": 1.0, "guest's_Hirshfeld_moment_μB": 0.73, "highest_filled_level": {"over_the_film's_valence_edge_eV": 1.65, "share_on_the_guest": 0.61}, "lowest_empty_level": {"over_the_film's_valence_edge_eV": 3.01, "share_on_the_guest": 0.58}, "film's_strain_energy_eV": 11.31, "atoms_within_3.6_Å_of_the_guest_xyz": "O -1.27 0.57 -1.08; O 1.11 -0.52 -1.50; O -0.12 0.87 1.77; O 1.07 -1.31 1.79; Si 0.52 -0.21 2.84; Si 0.78 0.36 -2.85; La -0.23 2.99 -0.76; La -0.19 -3.12 0.48; O -1.97 -2.04 1.87; O -1.94 2.72 0.67; O -2.46 -2.31 -0.68; O -3.33 0.04 0.94; Si -3.02 -1.56 0.69; O 0.41 1.96 -2.89"}, "hops": [{"neighbours_there_Å": "O 1.75, O 1.99, O 2.04, O 2.10, O 2.68", "guest_moves_Å": 0.3, "film's_largest_move_Å": 1.4, "lesser_sites_passed": 1}, {"neighbours_at_the_top_Å": "O 1.76, O 1.91, O 1.98, O 2.51, La 2.91, La 3.36", "neighbours_there_Å": "O 1.75, O 1.89, O 2.09, O 2.16, La 3.06, La 3.21", "guest_moves_Å": 2.3, "film's_largest_move_Å": 1.1, "lesser_sites_passed": 2}, {"neighbours_there_Å": "O 1.98, O 2.03, O 2.05, O 2.09, O 2.19, O 2.21", "guest_moves_Å": 4.3, "film's_largest_move_Å": 3.9, "lesser_sites_passed": 5}, {"neighbours_at_the_top_Å": "O 1.91, O 1.99, O 2.10, O 2.11, O 2.22, Si 2.43, O 2.80", "neighbours_there_Å": "O 1.77, O 1.94, O 2.08, O 2.08, O 2.09, Si 2.44", "guest_moves_Å": 2.4, "film's_largest_move_Å": 2.5, "lesser_sites_passed": 6}, {"top_is": "the highest point of a pull or a band, as no saddle converged", "neighbours_at_the_top_Å": "O 1.79, O 1.92, O 1.93, O 2.23, Si 2.47, O 2.55", "neighbours_there_Å": "O 1.73, O 1.95, O 2.04, O 2.09, Si 2.43, O 2.51", "guest_moves_Å": 0.4, "film's_largest_move_Å": 2.2, "lesser_sites_passed": 2}, {"neighbours_at_the_top_Å": "O 1.76, O 1.94, O 1.97, O 2.47, La 3.16", "neighbours_there_Å": "O 1.80, O 1.94, O 1.97, O 2.08, La 3.81", "guest_moves_Å": 4.6, "film's_largest_move_Å": 2.3, "lesser_sites_passed": 8}], "film's_bonds_changed_at_the_end": {"broken": {"La–O": 24, "Si–O": 3}, "made": {"La–O": 22, "Si–O": 3}}, "lasting_change_in_the_film_eV": 0.12}}}, "doubts": ["Some of these results are doubtful; see the notes after them."], "notes_on_the_results": {"doubts": ["In cell 2 the guest leaves the film damaged, so a lower way probably exists, which may be a collective one."]}, "run_times": ["further relaxations at one charge, in r²SCAN at the searches' cutoff, in our DFT code, 2 runs (111 atoms): 215 to 235 s each on one H100.", "a stretch of the search for hops, in r²SCAN at the searches' cutoff, in our DFT code, 11 runs (111 atoms): 924 to 4,249 s each on one H100.", "searches for saddles and their ends with a learned potential, and not DFT, 6 runs (111 atoms): 795 to 1,174 s each on one shared H100.", "single points in r²SCAN, with the search for lower states, in our DFT code, 9 runs (110 to 111 atoms): 83 to 1,116 s each on 8 vCPUs (AMD EPYC 9755).", "single points in r²SCAN, then r²SCAN+rVV10, then PBEsol, with the search for lower states, in our DFT code, 4 runs (111 atoms): 340 to 474 s each on 8 vCPUs (AMD EPYC 9755).", "single points in HSE06, then DD-PBE0, with the search for lower states, in our DFT code, 4 runs (111 atoms): 32 to 49 s each on one H100.", "relaxations of the film with the guest taken out, in r²SCAN at the searches' cutoff, in our DFT code, 3 runs (110 atoms): 334 to 961 s each on 4 vCPUs (AMD EPYC 9755).", "saddles from proposed paths, in r²SCAN at the searches' cutoff, in our DFT code, 2 runs (111 atoms): 340 to 819 s each on one H100.", "bands that could complete a lower chain, in r²SCAN at the searches' cutoff, in our DFT code, 3 runs (111 atoms): 149 to 165 s each on one H100."]}